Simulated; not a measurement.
{"formula": "Y3BiP2", "space_group": "P-3m1", "property": "relaxed structure and formation energy", "method": {"name": "r²SCAN+rVV10", "program": "dft"}, "notes": ["A learned potential took the relaxation's first steps, and DFT finished it. No distortion of lower symmetry was looked for, except any that an order of spins or orbitals brings, so the crystal may be unstable against one.", "The values with spin–orbit coupling rest on a further run, with no atom moved. All the others leave it out.", "The hull is built from a list of measured and predicted phases of these elements, in the same method. Most of those were relaxed by a learned potential and then loosely by DFT, which in a few left the potential's cell as it was.", "In our tests the cohesive energies of 22 transition metals missed by 0.4 eV per atom on average, and a compound carries its elements' errors in proportion.", "Without spin–orbit coupling, which lowers free atoms of Tl, Pb, Bi and Po, the cohesive energy is too high.", "The states at the Fermi level are averaged over about 0.1 eV.", "A label such as Y1 counts that element's sites, in the structure's order.", "Our list of phases has no other structure of this formula, so none was compared."], "structure": {"cell": {"a": 4.098, "c": 10.394}, "sites": [["Y", "1a", 0, 0, 0], ["Y", "2d", "1/3", "2/3", 0.3044], ["Bi", "1b", 0, 0, 0.5], ["P", "2d", "1/3", "2/3", 0.844]], "relaxed_in": "r²SCAN+rVV10", "before_relaxation": {"source": "a calculated one from the Open Quantum Materials Database", "space_group": "P-3m1", "cell": {"a": 4.083, "c": 10.565}, "sites": [["Y", "1a", 0, 0, 0], ["Y", "2d", "1/3", "2/3", 0.2986], ["Bi", "1b", 0, 0, 0.5], ["P", "2d", "1/3", "2/3", 0.8454]]}}, "values": {"formation_energy_eV_per_atom": -1.601, "energy_above_hull_meV_per_atom": 36, "cohesive_energy_eV_per_atom": 5.38, "band_gap_eV": 0.0, "states_at_fermi_level_per_eV_per_atom": 0.25, "unenhanced_sommerfeld_coefficient_mJ_per_K2_per_mol_of_atoms": 0.59, "density_g_per_cm3": 5.91, "volume_Å3_per_atom": 25.19, "magnetic_order": "none", "formation_energy_with_spin_orbit_eV_per_atom": -1.603, "band_gap_with_spin_orbit_eV": 0.0, "states_at_fermi_level_with_spin_orbit_per_eV_per_atom": 0.25, "dimensions_of_bonding": 3, "is_polar": false, "nearest_neighbours_Å": {"Y–P": 2.82, "Y–Bi": 3.12}, "neighbours": {"Y1": "6 P at 2.87 Å [YP₆ octahedron]", "Y2": "3 P at 2.82 Å and 3 Bi at 3.12 Å", "Bi": "6 Y at 3.12 Å [octahedron, angles 82 to 98°]", "P": "6 Y (3 at 2.82 and 3 at 2.87 Å) [PY₆ octahedron]"}, "shortest_distances_of_other_pairs_Å": {"Y–Y": 3.95}, "lowest_mixture_of_other_formulas": [{"formula": "YP", "space_group": "Fm-3m", "share_of_atoms": 0.667, "formation_energy_eV_per_atom": -1.885, "structure_is_from": "the Materials Project"}, {"formula": "YBi", "space_group": "Fm-3m", "share_of_atoms": 0.333, "formation_energy_eV_per_atom": -1.141, "structure_is_from": "the Materials Project"}], "energy_above_that_mixture_meV_per_atom": 36}, "notes_on_the_results": {"notes": ["Through its 6 P, Y1 shares edges with 12 Y, and corners with 6 Y (Y–P–Y 179°). Through its 3 P, Y2 shares edges with 3 Y, and corners with 9 Y (Y–P–Y 93 to 179°). That count leaves out Bi.", "The formation energy is relative to hcp Y (ferromagnetic in r²SCAN+rVV10, unlike the real metal; the moments lower that metal by about 40 meV per Y atom), rhombohedral Bi and black P (measured enthalpies usually start from red P or else from white P, which lies higher).", "No lower state came from starting with parallel spins.", "Its electrons could fill whole bands, but these overlap the next by at least 1.38 eV."], "on_the_method": {"known_error": "On compounds with a large volume per atom in our tests, it missed measured formation enthalpies by 0.06 eV per atom and volumes by 1.7% on average. Its competing phases and elements may have used any of our builds. Put on one zero, their energies agreed within 0.13 meV per atom in nine of ten, but about one magnetic run in fifty ended in another state."}}, "run_times": {"relaxation_and_ground_state": ["The learned potential PET-MAD, first guess at the structure, which DFT may not use (6 atoms): 14 s on 4 vCPUs (AMD EPYC).", "r²SCAN+rVV10 single point, 5 runs (6 atoms): from 6 s (243 k-points, light settings) to 10 s (243 k-points, spin-polarised, light settings) on 4 vCPUs (AMD EPYC), summing to 40 s.", "r²SCAN+rVV10 relaxation (6 atoms, 243 k-points, 5 steps): 9 s on 16 vCPUs (AMD EPYC).", "r²SCAN+rVV10 single point with band energies (6 atoms, 400 k-points, bands at 206 k-points): 8 s on 16 vCPUs (AMD EPYC).", "r²SCAN+rVV10 single point with density of states (6 atoms, 144 k-points, 1,152-point k-mesh for the density of states): 15 s on 4 vCPUs (AMD EPYC).", "r²SCAN+rVV10+SOC single point with density of states (6 atoms, 144 k-points, 1,152-point k-mesh for the density of states): 12 s on 16 vCPUs (AMD EPYC).", "Together these used 12 vCPU-minutes."]}}